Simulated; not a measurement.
{"material": "AlN with Y on 8.33% of the cation sites, with the dopants filling adjacent basal planes in turn, stress-free", "series": ["AlN with 4 Y on cation sites, in a cell of 48 formula units, stress-free: the dopants' arrangement changes", "AlN with 4 X on cation sites, in a cell of 48 formula units, with the dopants filling adjacent basal planes in turn, stress-free: the element X changes", "AlN with n Y on cation sites, in a cell of 48 formula units, with the dopants filling adjacent basal planes in turn, stress-free: the number n changes"], "method": "Plane-wave PAW DFT in our DFT code, with static nuclei, in a neutral periodic cell of 48 formula units, Al44Y4N48. Structures were searched with the learned potential PET-MAD, which also proposed the steps, and relaxed on r²SCAN+rVV10's forces at the k-point (¼, ¼, ¼). Values in r²SCAN, PBEsol and LDA are each relaxed again in that functional, on its own lattice, and HSE06's are single points on the r²SCAN+rVV10 structures. Energies, gaps and charges are taken on four k-points that include Γ, after a search for lower electronic states, which also tries spin in the main method, and in the others if the gap is narrow. A gap is between the last filled and the first empty level there, a defect's included. The smooth cutoff is centred at 570 eV, or 510 eV in HSE06. The cell's size and c/a are free, and it keeps its hexagonal or cubic shape. Coordinations are Hoppe's effective ones, with their weighted bond lengths. The layered structure is the wurtzite's own cell, relaxed with each column's mean buckling held at zero, so it needn't be a minimum. Rock salt and zinc blende have a quasi-random arrangement of their own. Two cells' levels are lined up by the mean electrostatic potential at their N atoms. There is no vibrational, surface or interface energy.", "known_errors": ["The checks against measurements give mean differences, for r²SCAN+rVV10 unless another method is named. Our marks were set beforehand. A value's is in brackets, and changes between compositions or stresses have to be within 50% of their size, with 80% going the right way.", "The lattice constant a, against AlScN and GaScN films: 0.8% off on 13 values (mark 1%); the changes are 31% off; 9 of 9 go the right way. This met our marks.", "The ratio c/a, against AlScN, AlBN, GaScN and ZnMgO films: 0.9% off on 20 values (mark 1.5%); the changes are 33% off; 12 of 12 go the right way. This met our marks.", "The HSE06 gap, against AlScN, AlBN, AlYN and ZnMgO films: 12% off on 13 values (mark 10%); the changes are 39% off; 7 of 8 go the right way. This missed our marks.", "The dopant's share past which rock salt is lower than wurtzite, against where it first appears in films: 33% off on 4 values (mark 25%). This missed our marks. It's 49% against 35 to 40% in AlScN, 37% against 58% in ZnMgO, and 19% against 30% in AlCrN.", "Other dopants weren't checked, nor the effects of vacancies or strain.", "VASP's r²SCAN+rVV10 differs by 1% on 7 energies (of 339 meV per formula unit on average).", "In undoped crystals, on 33 energies (of 350 meV per formula unit on average), the differences from the RPA are 3% for r²SCAN+rVV10, 5% for r²SCAN, 9% for PBEsol, 6% for LDA and 4% for HSE06.", "A doped cell's stress-free phases are searched twice, the second time harder. So a lower form may remain.", "Another quasi-random arrangement of the dopants changed 36 energies between phases by 5% on average, and 27 meV per formula unit at most."], "energy_over_the_wurtzite_phase_meV_per_formula_unit": {"layered hexagonal (held flat)": {"r²SCAN+rVV10": 224.0, "r²SCAN": 233.3, "PBEsol": 183.4, "LDA": 182.3, "HSE06": 218.0, "methods_agree_on_the_sign": "yes"}, "rock salt": {"r²SCAN+rVV10": 309.1, "r²SCAN": 350.8, "PBEsol": 213.2, "LDA": 202.9, "HSE06": 300.1, "methods_agree_on_the_sign": "yes"}, "zinc blende": {"r²SCAN+rVV10": 33.2, "r²SCAN": 33.5, "PBEsol": 33.1, "LDA": 33.3, "HSE06": 37.4, "methods_agree_on_the_sign": "yes"}}, "lowest_of_these": {"r²SCAN+rVV10": "wurtzite", "r²SCAN": "wurtzite", "PBEsol": "wurtzite", "LDA": "wurtzite", "HSE06": "wurtzite"}, "changes": {"from": "AlN with Y on 8.33% of the cation sites, stress-free", "the wurtzite phase's own energy, in meV per formula unit": {"r²SCAN+rVV10": 27.7, "r²SCAN": 27.6, "PBEsol": 23.7, "LDA": 24.3, "HSE06": 28.2, "methods_agree_on_the_sign": "yes"}, "the layered hexagonal (held flat) phase's energy over the wurtzite phase's, in meV per formula unit": {"r²SCAN+rVV10": 7.6, "r²SCAN": 7.4, "PBEsol": 7.4, "LDA": 8.0, "HSE06": 6.2, "methods_agree_on_the_sign": "yes"}, "the rock salt phase's energy over the wurtzite phase's, in meV per formula unit": {"r²SCAN+rVV10": -27.7, "r²SCAN": -27.5, "PBEsol": -23.7, "LDA": -24.3, "HSE06": -28.2, "methods_agree_on_the_sign": "yes"}, "the zinc blende phase's energy over the wurtzite phase's, in meV per formula unit": {"r²SCAN+rVV10": -27.7, "r²SCAN": -27.6, "PBEsol": -23.7, "LDA": -24.3, "HSE06": -28.3, "methods_agree_on_the_sign": "yes"}, "the wurtzite phase's gap, in eV": {"r²SCAN+rVV10": -0.39, "r²SCAN": -0.38, "PBEsol": -0.26, "LDA": -0.37, "HSE06": -0.4, "methods_agree_on_the_sign": "yes"}, "the wurtzite phase's last filled and first empty levels, in eV": {"HSE06": [0.19, -0.21]}}, "phases": {"wurtzite": {"search": "PET-MAD relaxed 51 starts, of which 51 kept this phase, and r²SCAN+rVV10 refined 2.", "r²SCAN+rVV10": {"a_A": 3.159, "c_A": 5.052, "c_over_a": 1.599, "mean_u": 0.3821, "least_and_most_buckling_of_a_column_A": [0.43, 0.66], "volume_per_cation_site_A3": 21.83, "by_element": {"Al": {"coordination": 4.0, "bond_A": 1.902, "bader_charge_e": 2.5}, "Y": {"coordination": 3.9, "bond_A": 2.154, "bader_charge_e": 1.92}, "N": {"coordination": 3.8, "bond_A": 1.909, "bader_charge_e": -2.45}}}, "r²SCAN": {"a_A": 3.163, "c_A": 5.06}, "PBEsol": {"a_A": 3.167, "c_A": 5.056}, "LDA": {"a_A": 3.142, "c_A": 5.017}, "gap_eV": {"r²SCAN+rVV10": 3.79, "r²SCAN": 3.82, "PBEsol": 3.23, "LDA": 3.35, "HSE06": 4.56}}, "layered hexagonal (held flat)": {"r²SCAN+rVV10": {"a_A": 3.359, "c_A": 4.227, "c_over_a": 1.259, "mean_u": 0.5, "least_and_most_buckling_of_a_column_A": [0.0, 0.0], "volume_per_cation_site_A3": 20.65, "by_element": {"Al": {"coordination": 4.6, "bond_A": 1.96, "bader_charge_e": 2.52}, "Y": {"coordination": 4.8, "bond_A": 2.166, "bader_charge_e": 1.94}, "N": {"coordination": 4.5, "bond_A": 1.969, "bader_charge_e": -2.47}}}, "r²SCAN": {"a_A": 3.362, "c_A": 4.235}, "PBEsol": {"a_A": 3.369, "c_A": 4.225}, "LDA": {"a_A": 3.344, "c_A": 4.185}, "gap_eV": {"r²SCAN+rVV10": 3.1, "r²SCAN": 3.14, "PBEsol": 2.63, "LDA": 2.68, "HSE06": 3.83}, "last_filled_and_first_empty_levels'_shifts_from_the_wurtzite_phase_eV": {"HSE06": [0.78, 0.05]}}, "rock salt": {"search": "PET-MAD relaxed 51 starts, of which 51 kept this phase, and r²SCAN+rVV10 refined 2.", "r²SCAN+rVV10": {"a_A": 4.132, "volume_per_cation_site_A3": 17.64, "by_element": {"Al": {"coordination": 5.8, "bond_A": 2.04, "bader_charge_e": 2.53}, "Y": {"coordination": 6.0, "bond_A": 2.232, "bader_charge_e": 1.97}, "N": {"coordination": 5.7, "bond_A": 2.05, "bader_charge_e": -2.48}}}, "r²SCAN": {"a_A": 4.137}, "PBEsol": {"a_A": 4.139}, "LDA": {"a_A": 4.105}, "gap_eV": {"r²SCAN+rVV10": 3.41, "r²SCAN": 3.44, "PBEsol": 2.84, "LDA": 2.81, "HSE06": 4.13}, "last_filled_and_first_empty_levels'_shifts_from_the_wurtzite_phase_eV": {"HSE06": [0.53, 0.1]}}, "zinc blende": {"search": "PET-MAD relaxed 51 starts, of which 51 kept this phase, and r²SCAN+rVV10 refined 2.", "r²SCAN+rVV10": {"a_A": 4.438, "volume_per_cation_site_A3": 21.85, "by_element": {"Al": {"coordination": 4.0, "bond_A": 1.901, "bader_charge_e": 2.49}, "Y": {"coordination": 4.0, "bond_A": 2.187, "bader_charge_e": 1.95}, "N": {"coordination": 3.8, "bond_A": 1.908, "bader_charge_e": -2.44}}}, "r²SCAN": {"a_A": 4.443}, "PBEsol": {"a_A": 4.446}, "LDA": {"a_A": 4.411}, "gap_eV": {"r²SCAN+rVV10": 3.52, "r²SCAN": 3.56, "PBEsol": 2.9, "LDA": 2.93, "HSE06": 4.22}, "last_filled_and_first_empty_levels'_shifts_from_the_wurtzite_phase_eV": {"HSE06": [-0.34, -0.68]}}}, "r²SCAN+rVV10_structure_of_the_wurtzite_phase": {"cell_A": [[9.476, 0.0, 0.0], [0.0, 10.942, 0.0], [0.0, 0.0, 10.104]], "fractional_positions": {"Al": "0.9998 0.0047 0.9967; 0.1611 0.2570 0.9979; 0.0000 0.1668 0.2482; 0.1668 0.4169 0.2484; 0.9983 0.0029 0.5011; 0.1628 0.2523 0.5005; 0.9995 0.1688 0.7497; 0.1651 0.4171 0.7491; 0.9938 0.4943 0.9992; 0.9981 0.6643 0.2576; 0.1644 0.9166 0.2660; 0.9992 0.4972 0.4987; 0.1653 0.7477 0.5018; 0.9933 0.6608 0.7428; 0.1635 0.9208 0.7382; 0.3316 0.1687 0.2672; 0.5001 0.4198 0.2591; 0.3334 0.0004 0.5015; 0.5012 0.2530 0.5016; 0.3300 0.1723 0.7386; 0.5012 0.4231 0.7432; 0.3339 0.5024 0.9972; 0.5013 0.7406 0.9970; 0.3339 0.6662 0.2559; 0.4998 0.9143 0.2663; 0.3312 0.4995 0.5006; 0.5013 0.7454 0.5007; 0.3361 0.6637 0.7458; 0.4996 0.9104 0.7391; 0.8373 0.2523 0.9989; 0.6680 0.1661 0.2661; 0.8320 0.4159 0.2488; 0.6694 0.9976 0.5026; 0.8365 0.2517 0.5001; 0.6724 0.1680 0.7388; 0.8334 0.4160 0.7491; 0.6702 0.5061 0.9974; 0.8341 0.7420 0.9974; 0.6666 0.6665 0.2483; 0.8362 0.9146 0.2575; 0.6694 0.5015 0.4997; 0.8323 0.7481 0.4996; 0.6674 0.6663 0.7496; 0.8402 0.9125 0.7442", "Y": "0.1557 0.7486 0.9938; 0.3316 0.0062 0.0010; 0.5061 0.2620 0.9999; 0.6756 0.9903 0.9973", "N": "0.0008 0.9991 0.1905; 0.1684 0.2495 0.1902; 0.9999 0.1673 0.4369; 0.1662 0.4169 0.4374; 0.9973 0.0050 0.6860; 0.1613 0.2532 0.6867; 0.9992 0.1708 0.9417; 0.1639 0.4217 0.9409; 0.9990 0.4996 0.1902; 0.1655 0.7505 0.2153; 0.9979 0.6638 0.4452; 0.1636 0.9165 0.4529; 0.9993 0.4962 0.6864; 0.1646 0.7479 0.6947; 0.9753 0.6467 0.9272; 0.1503 0.9313 0.9199; 0.3327 0.0003 0.2239; 0.5001 0.2499 0.2214; 0.3311 0.1696 0.4535; 0.5007 0.4208 0.4462; 0.3348 0.0017 0.6901; 0.5024 0.2538 0.6915; 0.3160 0.1871 0.9209; 0.5034 0.4435 0.9282; 0.3343 0.5000 0.1901; 0.4990 0.7508 0.1912; 0.3336 0.6652 0.4442; 0.5009 0.9131 0.4529; 0.3300 0.4985 0.6873; 0.5014 0.7437 0.6856; 0.3461 0.6584 0.9317; 0.4967 0.8933 0.9217; 0.6661 0.9991 0.2186; 0.8306 0.2485 0.1909; 0.6694 0.1667 0.4531; 0.8328 0.4163 0.4376; 0.6700 0.9969 0.6932; 0.8378 0.2528 0.6863; 0.6888 0.1723 0.9215; 0.8300 0.4144 0.9406; 0.6655 0.4994 0.1892; 0.8347 0.7494 0.1901; 0.6675 0.6661 0.4369; 0.8366 0.9144 0.4446; 0.6707 0.5016 0.6878; 0.8314 0.7480 0.6857; 0.6692 0.6681 0.9403; 0.8614 0.8991 0.9306"}}, "run_times": ["one phase's search with PET-MAD, and its r²SCAN+rVV10 relaxations in our DFT code, 4 runs (96 atoms): 168 to 367 s each on 8 vCPUs (AMD EPYC, Intel Xeon).", "one phase's search with PET-MAD, and its r²SCAN+rVV10 relaxations in our DFT code, 2 runs (96 atoms): 132 to 151 s each on 4 vCPUs (AMD EPYC).", "one route's r²SCAN+rVV10 relaxations and elastic bands in our DFT code, with starts and steps from PET-MAD (96 atoms): 731 s on 8 vCPUs (AMD EPYC 9755).", "r²SCAN+rVV10 single points in our DFT code, with a search for lower electronic states and Bader charges (96 atoms): 667 s on 8 vCPUs (AMD EPYC 9755).", "the phases, bands and saddle relaxed again in r²SCAN, in our DFT code, with steps from PET-MAD (96 atoms): 312 s on 8 vCPUs (AMD EPYC 9755).", "r²SCAN single points in our DFT code, with a search for lower electronic states (96 atoms): 211 s on 8 vCPUs (AMD EPYC 9755).", "the phases, bands and saddle relaxed again in PBEsol, in our DFT code, with steps from PET-MAD (96 atoms): 249 s on 8 vCPUs (AMD EPYC 9755).", "PBEsol single points in our DFT code, with a search for lower electronic states (96 atoms): 71 s on 8 vCPUs (AMD EPYC 9755).", "the phases, bands and saddle relaxed again in LDA, in our DFT code, with steps from PET-MAD (96 atoms): 265 s on 8 vCPUs (AMD EPYC 9755).", "LDA single points in our DFT code, with a search for lower electronic states (96 atoms): 51 s on 8 vCPUs (AMD EPYC 9755).", "HSE06 single points in our DFT code, with a search for lower electronic states (96 atoms): 31 s on one H100."]}